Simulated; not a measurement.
{"formula": "K2AuBi", "space_group": "Cmcm", "property": "infrared spectrum", "method": {"name": "r²SCAN+rVV10, from the harmonic vibrations at Γ and the Born charges, with the response to a field in r²SCAN", "program": "dft", "known_error": "In our tests of r²SCAN on 200 measured infrared and Raman lines of 41 crystals, half of the frequencies were within 1.6% and nine in ten within 7%, soft ones worst, but no intensity was compared with a measurement."}, "notes": ["By symmetry, the optical modes are 3Ag + 3B1g + B2g + 2B3g, seen in Raman spectra alone; 3B1u + 4B2u + 3B3u, seen in infrared spectra alone; and 2Au, seen in neither.", "Only a few kinds of bond are examined in naming a mode's motion, so it may also stretch others.", "The lines are at their harmonic, transverse frequencies. Stability away from Γ wasn't calculated. Intensities are areas, averaged over directions and for a mole of the formula as it's written. A relative one has the largest as 100, and is null where symmetry forbids the line. Brackets give the direction of the field that is absorbed. Only the main shares of the kinetic energy are given.", "The values leave out spin–orbit coupling.", "The remaining notes are on the crystal's structure and ground state.", "With spin–orbit coupling a gap in r²SCAN+rVV10 is usually too narrow, so it needn't be nearer the real one than the gap without."], "caution": "Some of these results are doubtful; see the notes after them.", "structure": {"cell": {"a": 10.576, "b": 7.872, "c": 6.583}, "sites": [["K", "8g", 0.1702, 0.3214, 0.25], ["Au", "4a", 0, 0, 0], ["Bi", "4c", 0, 0.721, 0.25]], "relaxed_in": "r²SCAN+rVV10", "starting_structure": "a calculated one from the Materials Project"}, "values": {"infrared_active_lines": 10, "strongest_line_cm-1": 82, "its_intensity_km_per_mol": 65.9, "total_intensity_km_per_mol": 288, "highest_polar_longitudinal_frequency_cm-1": 160, "lines": [{"frequency_cm-1": 24, "symmetry": "B2u (∥ b)", "relative_intensity": 17, "raman_active": false, "kinetic_energy": "Au 79%, Bi 16%"}, {"frequency_cm-1": 33, "symmetry": "Au", "relative_intensity": null, "raman_active": false, "kinetic_energy": "Au 96%"}, {"frequency_cm-1": 43, "symmetry": "B1g", "relative_intensity": null, "raman_active": true, "kinetic_energy": "Bi 85%"}, {"frequency_cm-1": 48, "symmetry": "B3u (∥ a)", "relative_intensity": 12, "raman_active": false, "kinetic_energy": "Au 59%, Bi 29%"}, {"frequency_cm-1": 50, "symmetry": "B1u (∥ c)", "relative_intensity": 0, "raman_active": false, "kinetic_energy": "Au 77%, Bi 22%"}, {"frequency_cm-1": 77, "symmetry": "B1u (∥ c)", "relative_intensity": 68, "raman_active": false, "kinetic_energy": "K 80%, Au 17%"}, {"frequency_cm-1": 78, "symmetry": "Ag", "relative_intensity": null, "raman_active": true, "kinetic_energy": "K 92%"}, {"frequency_cm-1": 80, "symmetry": "B1g", "relative_intensity": null, "raman_active": true, "kinetic_energy": "K 96%"}, {"frequency_cm-1": 80, "symmetry": "Au", "relative_intensity": null, "raman_active": false, "kinetic_energy": "K 96%"}, {"frequency_cm-1": 80, "symmetry": "B3g", "relative_intensity": null, "raman_active": true, "kinetic_energy": "Bi 91%"}, {"frequency_cm-1": 82, "symmetry": "B2u (∥ b)", "relative_intensity": 100, "raman_active": false, "kinetic_energy": "K 81%, Au 15%"}, {"frequency_cm-1": 97, "symmetry": "B3u (∥ a)", "relative_intensity": 57, "raman_active": false, "kinetic_energy": "K 89%"}, {"frequency_cm-1": 100, "symmetry": "B2g", "relative_intensity": null, "raman_active": true, "kinetic_energy": "K 100%"}, {"frequency_cm-1": 105, "symmetry": "Ag", "relative_intensity": null, "raman_active": true, "kinetic_energy": "Bi 78%, K 22%"}, {"frequency_cm-1": 119, "symmetry": "B1g", "relative_intensity": null, "raman_active": true, "kinetic_energy": "K 89%"}, {"frequency_cm-1": 121, "symmetry": "B3u (∥ a)", "relative_intensity": 43, "raman_active": false, "kinetic_energy": "K 83%, Bi 17%"}, {"frequency_cm-1": 123, "symmetry": "B2u (∥ b)", "relative_intensity": 4, "raman_active": false, "kinetic_energy": "K 87%"}, {"frequency_cm-1": 127, "symmetry": "B3g", "relative_intensity": null, "raman_active": true, "kinetic_energy": "K 91%"}, {"frequency_cm-1": 133, "symmetry": "B1u (∥ c)", "relative_intensity": 87, "raman_active": false, "kinetic_energy": "Au 65%, Bi 33%", "motion": "stretches Au–Bi"}, {"frequency_cm-1": 141, "symmetry": "Ag", "relative_intensity": null, "raman_active": true, "kinetic_energy": "K 86%"}, {"frequency_cm-1": 156, "symmetry": "B2u (∥ b)", "relative_intensity": 49, "raman_active": false, "kinetic_energy": "Au 53%, Bi 36%", "motion": "stretches Au–Bi"}]}, "ground_state": {"method": "r²SCAN+rVV10", "program": "dft", "energy_above_hull_meV_per_atom": 0, "magnetic_order": "none"}, "notes_on_the_results": {"notes": ["The second strongest line, at 133 cm⁻¹, is 87% as strong as the strongest, so a small error could make them change places.", "The Born charges, as means over directions and each element's atoms, are 1.08 for K, 0.07 for Au and −2.22 for Bi. A line's dipole needn't follow from the mean Born charges, since their principal values run from −0.98 to 2.03 for Au and from −3.01 to −1.24 for Bi.", "The remaining notes are on the crystal's structure and ground state.", "Spin–orbit coupling narrows the gap in r²SCAN+rVV10 little, if at all. In our tests on such compounds of Pb, Bi or Po, that gap was typically 20 to 30% narrower than HSE06's, which may itself be too wide."]}, "run_times": {"this_property": ["r²SCAN+rVV10 finite-difference Γ-point phonons with their ground state (8 atoms, 105 k-points): 47 s on 16 vCPUs (AMD EPYC).", "r²SCAN DFPT permittivity and Born charges with their ground state (8 atoms, 105 k-points, further k-points of its own for the field's response): 35 s on 16 vCPUs (AMD EPYC).", "Together these used 22 vCPU-minutes."]}}